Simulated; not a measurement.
{"formula": "Zn2Co3O8", "space_group": "P-1", "property": "electric field gradients and quadrupole couplings", "method": {"name": "r²SCAN+U (U = 2.3 eV on Co)", "program": "dft", "known_error": "In our tests on 74 crystals, none a known magnet or with a U, 83 quadrupole couplings lay typically 10% from the measured ones, but small ones can be far off, and in four salts with nearly degenerate d orbitals Fe's Mössbauer splittings were mostly 1.6 to 3 times too large."}, "notes": ["The gradients are for atoms at rest. Vzz is the tensor's principal value of largest size. A coupling is the size of eQVzz/h, for the isotope's tabulated quadrupole moment Q (Stone, IAEA, INDC(NDS)-0833, 2021). A site's number counts its element's sites in the structure's order.", "The gradients are those of the magnetic state, whose order, uneven filling of the orbitals or slight distortion can give a site a gradient or an asymmetry that the structure's symmetry forbids. Where it makes a site's atoms differ, the largest is given. An NQR line leaves out the hyperfine field of that order, which would split it.", "The remaining notes are on the crystal's structure and ground state.", "In our tests on oxides, the gap in r²SCAN with a U missed measured ones by 0.5 eV on average, and was about as often too wide as too narrow.", "r²SCAN+U can choose the wrong magnetic order, or give one to a crystal that really has none.", "With a U, an order of the d orbitals can distort a crystal far more than it really does."], "caution": "Some of these results are doubtful; see the notes after them.", "structure": {"cell": {"a": 4.837, "b": 5.535, "c": 5.595, "alpha": 60.89, "beta": 89.37, "gamma": 78}, "sites": [["Zn", "2i", 0.1163, 0.5798, 0.705], ["Co", "1a", 0, 0, 0], ["Co", "2i", 0.4946, 0.999, 0.2539], ["O", "2i", 0.1271, 0.2226, 0.6646], ["O", "2i", 0.1298, 0.2249, 0.1171], ["O", "2i", 0.3814, 0.797, 0.0938], ["O", "2i", 0.4095, 0.7898, 0.5938]], "relaxed_in": "r²SCAN+U (U = 2.3 eV on Co)", "starting_structure": "a calculated one from the Materials Project"}, "values": {"sites": {"Zn": {"Vzz_1e21_V_per_m2": 2.87, "asymmetry": 0.96, "isotope": "67Zn", "quadrupole_coupling_size_MHz": 8.46, "highest_NQR_line_MHz": 2.25}, "Co1": {"Vzz_1e21_V_per_m2": -17.8, "asymmetry": 0.15, "Vzz_axis": "towards a neighbouring O", "isotope": "59Co", "quadrupole_coupling_size_MHz": 181, "highest_NQR_line_MHz": 38.6}, "Co2": {"Vzz_1e21_V_per_m2": -14.7, "asymmetry": 0.3, "Vzz_axis": "towards a neighbouring O", "isotope": "59Co", "quadrupole_coupling_size_MHz": 150, "highest_NQR_line_MHz": 31.8}, "O1": {"Vzz_1e21_V_per_m2": -7.64, "asymmetry": 0.18, "isotope": "17O", "quadrupole_coupling_size_MHz": 4.73, "highest_NQR_line_MHz": 1.41}, "O2": {"Vzz_1e21_V_per_m2": -7.68, "asymmetry": 0.14, "isotope": "17O", "quadrupole_coupling_size_MHz": 4.75, "highest_NQR_line_MHz": 1.42}, "O3": {"Vzz_1e21_V_per_m2": -3.55, "asymmetry": 0.22, "isotope": "17O", "quadrupole_coupling_size_MHz": 2.19, "highest_NQR_line_MHz": 0.652}, "O4": {"Vzz_1e21_V_per_m2": -7.03, "asymmetry": 0.35, "isotope": "17O", "quadrupole_coupling_size_MHz": 4.35, "highest_NQR_line_MHz": 1.28}}}, "ground_state": {"method": "r²SCAN+U", "program": "dft", "energy_above_hull_meV_per_atom": 148, "magnetic_order": "antiferromagnetic"}, "notes_on_the_results": {"notes": ["By Löwdin's projections, Co1's d orbitals hold 7.07 electrons, and dxy + dx²−y² − (dxz + dyz)/2 − dz² is −0.57, with z along the axis of Vzz; Co2's d orbitals hold 7.09 electrons, and dxy + dx²−y² − (dxz + dyz)/2 − dz² is −0.51, with z along the axis of Vzz. These counts move charge from anions to cations, so they compare only between sites with like neighbours, and to about 0.03 electron. A positive imbalance makes Vzz more positive, but uneven p orbitals, which aren't counted, often outweigh it.", "Where the asymmetry is near 1, Vzz's sign and axis say little.", "The remaining notes are on the crystal's structure and ground state.", "The crystal's relaxation began in space group C2/m with 13 atoms in the primitive cell, and didn't keep that symmetry.", "Another structure of this formula, one from the Materials Project in space group P6_3mc, lies 35 meV per atom below the crystal.", "The electrons with a U may settle in several states, and this is the lowest that a search found in this cell."]}, "run_times": {"this_property": ["r²SCAN+U single point with electric field gradients (26 atoms, 168 k-points, spin-polarised): 1.8 min on 16 vCPUs (AMD EPYC).", "r²SCAN+U single point (26 atoms, 168 k-points, spin-polarised): 2.1 min on 16 vCPUs (AMD EPYC).", "Together these used 62 vCPU-minutes."]}}